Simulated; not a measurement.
{"material": "amorphous SiO₂/largely crystalline HfO₂ with an oxide layer of 75% Sc and 25% Ba", "family": "dipole layers between amorphous silica and largely crystalline hafnia", "design": {"dopant": "Ba", "codopant": "Sc", "share": 75}, "added_cations_1e14_per_cm2": {"Ba": 1.81, "Sc": 5.44}, "method": "Learned potentials made this structure. NEP89 quenched the two films, and PET-MAD relaxed them, and then, with every mass set to 25 u, melted the middle of the stack at 5000 K, held it at 3200 K for 4.5 ps, cooled it to 1400 K in 9 ps and then to 100 K, and relaxed it. r²SCAN at 500 eV (PAW, Γ point, dipole correction) then relaxed it for up to 12 steps, towards 0.12 eV/Å. Atoms tagged 0 stayed where the potentials put them, and those tagged 2 moved as one body. The undoped stacks' and crystalline oxides' values were calculated beforehand in the DFT code, with the same PAW files. A threshold shift is the vacuum step of a blank, which is the same stack with a layer of HfO₂, less this stack's.", "check_against_measurements": "This method missed its check: for six elements, differences between mean shifts were 0.32 V off, where 0.25 was allowed and predicting no change gives 0.44. That supports a large change's direction, and not its size. The other quantities are unchecked. No measured shift was compared for Ba. Measured with Sc alone, in other stacks: −0.05 V for a whole film of its oxide, with fixed charge taken out (Adachi et al., ECS Transactions 11(4), 157, 2007).", "limits": "There is no silicon channel, gate metal or fixed charge, and the layer was put at the interface by hand. The potentials have no explicit long-range electrostatics. PET-MAD's energies favour large dipoles more than r²SCAN's do, so it probably exaggerates differences between layers. The slab's free faces can set its gap. The melt's height is fixed by an assumed volume for each oxide, which the added thickness mostly repeats.", "note": "This is one small glass. Its step scatters from glass to glass by 0.6 to 1.2 V, depending on the layer, so only the mean of many is a prediction. A state's shares are as the DFT code divides it among the atoms, and another division would give other shares.", "zero_of_the_shifts": "The blank only adds HfO₂ to HfO₂, which should shift nothing, yet its vacuum step lies 0.26 ± 0.05 V from that of the stack with no layer, for an unknown cause. So the zero of these shifts is unsure by about that much, and those from the blank were mostly more negative than the measured ones.", "threshold_shift_of_all_cells_V": {"mean": -0.555, "standard_error": 0.081, "cells": 128, "mean_from_the_stack_with_no_layer": -0.291}, "r2SCAN": {"vacuum_step_hafnia_less_silica_eV": -1.588, "slab_gap_eV": 3.972, "highest_filled_state_shares": {"O": 0.94, "Si": 0.01, "Hf": 0.03, "Sc": 0.01, "Ba": 0.01}, "lowest_empty_state_shares": {"O": 0.39, "Si": 0.0, "Hf": 0.46, "Sc": 0.14, "Ba": 0.0}, "threshold_shift_V": -0.415, "largest_force_left_eV_per_angstrom": 0.117, "dopants": {"Ba": {"effective_coordination_number": 5.83, "oxygen_bond_angstrom": 2.711, "share_of_its_oxygens_on_Si": 0.55, "share_of_its_oxygens_on_Hf": 0.45}, "Sc": {"effective_coordination_number": 4.89, "oxygen_bond_angstrom": 2.075, "share_of_its_oxygens_on_Si": 0.57, "share_of_its_oxygens_on_Hf": 0.43}}, "Si_O_Si_bridges": 41, "oxygens_on_one_Si": 14, "O_O_bonds": 0}, "structure_from_the_learned_potentials": {"cell_angstrom": [10.5, 10.5, 30.0], "elements": "O O Si O Si Si Si O O O O Si O O O O O O O Si O Si O Si O Si Si O O Si O Si O O O O O Si O O Si O Si Si O O Si O O O O Si Si O O O Si O Si O O O O O O O O Si O Si Si O Hf O O Hf O Hf O O Hf O Hf O O O O O Hf Hf O O Hf O O O O Hf O O Hf O O O O O O O Hf Hf O O O O Hf O Hf O Hf Hf O O Hf Hf Hf O O Hf O O Hf O Hf O O O O Hf O Hf O O O O O O Sc Sc Ba O O O O Sc O Ba O O Sc O Sc O Sc", "tags": "0111000110110110100101010110110110111100010001011111101100011000100111012211111112222121122112112121121111221221212222211222112122222111221121211111111111111111111", "positions_angstrom": [[1.367, 3.552, 9.396], [0.413, 4.739, 11.426], [6.944, 4.723, 9.922], [4.093, 2.567, 13.617], [2.68, 0.043, 7.601], [1.785, 3.06, 7.9], [7.221, 2.867, 6.285], [3.256, 0.449, 12.143], [7.19, 8.216, 11.563], [1.906, 1.447, 7.833], [6.912, 0.598, 11.437], [3.883, 9.469, 12.504], [5.672, 4.278, 8.988], [1.002, 8.417, 15.04], [5.134, 9.72, 13.469], [3.459, 10.0, 8.947], [9.064, 0.964, 13.758], [0.466, 3.497, 6.975], [2.461, 7.602, 8.927], [10.396, 1.932, 13.378], [6.526, 1.433, 5.884], [1.358, 8.154, 13.513], [8.234, 2.994, 7.637], [7.559, 9.714, 10.945], [9.153, 5.465, 6.907], [7.292, 6.702, 12.213], [3.884, 2.432, 15.237], [6.089, 9.77, 7.118], [9.113, 9.83, 11.299], [6.566, 2.193, 11.475], [8.081, 5.749, 9.226], [10.387, 8.906, 11.111], [1.058, 1.373, 14.322], [5.876, 3.805, 6.498], [7.363, 10.039, 15.504], [10.206, 7.297, 10.991], [6.519, 5.663, 11.215], [1.097, 3.322, 11.01], [10.291, 7.312, 8.22], [7.688, 7.738, 7.696], [4.943, 3.433, 7.809], [8.244, 2.0, 15.909], [8.811, 6.591, 8.028], [9.366, 3.856, 6.755], [3.839, 0.305, 6.453], [3.946, 8.611, 11.092], [5.399, 0.698, 6.85], [2.56, 3.041, 11.612], [9.935, 3.414, 13.93], [7.052, 4.73, 15.38], [2.964, 8.406, 13.423], [10.325, 6.081, 12.052], [7.034, 6.358, 15.296], [5.242, 8.067, 8.908], [7.394, 3.251, 10.506], [0.182, 2.148, 11.749], [3.756, 8.474, 9.479], [8.5, 3.417, 5.366], [6.584, 8.789, 8.285], [5.434, 2.24, 15.858], [0.906, 6.608, 13.18], [1.533, 9.385, 7.305], [3.312, 3.668, 7.598], [7.314, 9.8, 9.334], [9.889, 10.325, 16.129], [0.505, 9.265, 9.697], [5.182, 1.82, 8.04], [8.684, 0.495, 15.321], [8.454, 4.253, 17.531], [3.701, 2.03, 12.151], [1.046, 8.33, 8.484], [0.762, 9.19, 12.433], [8.432, 9.683, 23.1], [4.934, 0.619, 24.627], [3.407, 6.848, 18.842], [1.247, 0.063, 18.892], [1.47, 9.076, 17.449], [4.9, 5.535, 19.419], [8.404, 9.433, 21.016], [4.952, 6.927, 20.857], [10.268, 2.821, 20.472], [10.179, 5.551, 22.819], [1.427, 4.432, 23.104], [3.182, 0.295, 22.816], [3.18, 5.542, 22.809], [8.482, 6.883, 20.785], [10.182, 0.3, 22.808], [9.948, 9.392, 18.98], [1.52, 5.65, 18.984], [6.682, 7.018, 24.201], [1.43, 0.617, 24.628], [3.244, 9.86, 19.204], [5.14, 10.492, 19.009], [1.427, 3.059, 24.578], [1.265, 6.096, 17.041], [10.016, 6.803, 18.75], [4.926, 3.061, 24.582], [8.528, 5.404, 19.1], [3.179, 3.017, 22.622], [10.477, 4.262, 19.083], [6.605, 2.777, 20.441], [8.429, 5.871, 24.634], [1.366, 9.41, 20.918], [1.46, 4.155, 21.046], [1.456, 6.958, 20.514], [3.159, 4.297, 19.013], [10.18, 8.274, 22.622], [6.68, 8.272, 22.618], [6.768, 7.939, 20.553], [10.181, 7.021, 24.206], [4.931, 5.869, 24.623], [5.753, 7.0, 16.113], [10.182, 3.024, 22.621], [8.342, 4.155, 20.741], [3.182, 7.016, 24.197], [3.181, 8.268, 22.613], [10.182, 1.767, 24.202], [6.682, 0.3, 22.81], [6.682, 1.765, 24.206], [3.106, 2.947, 20.537], [8.341, 1.671, 20.856], [8.432, 0.617, 24.628], [1.431, 9.682, 23.1], [3.181, 1.766, 24.206], [10.162, 8.044, 20.502], [4.944, 4.176, 21.009], [8.43, 8.313, 24.574], [3.181, 8.208, 20.445], [4.93, 8.31, 24.571], [8.433, 3.059, 24.576], [4.93, 4.428, 23.103], [6.682, 5.547, 22.812], [8.431, 4.434, 23.106], [10.005, 1.452, 18.948], [4.758, 1.709, 20.137], [8.258, 7.21, 16.024], [1.433, 8.311, 24.572], [4.932, 9.682, 23.1], [3.08, 3.678, 15.809], [8.458, 0.267, 19.446], [1.433, 5.87, 24.63], [6.204, 3.98, 18.838], [6.676, 3.02, 22.625], [6.691, 6.557, 18.924], [3.437, 0.838, 15.396], [1.675, 1.216, 17.382], [8.0, 3.32, 14.276], [0.102, 7.851, 16.873], [3.332, 6.235, 15.518], [6.861, 1.414, 18.698], [6.944, 9.265, 18.901], [8.772, 6.001, 12.545], [6.686, 6.728, 13.716], [1.526, 0.013, 15.807], [4.971, 2.259, 11.165], [0.428, 3.276, 16.533], [5.207, 9.786, 17.068], [5.131, 9.439, 20.82], [5.361, 0.147, 15.225], [6.838, 2.698, 12.961], [6.924, 3.098, 17.112], [1.591, 1.68, 20.322], [6.82, 8.51, 16.936]]}, "structure_after_r2SCAN": {"cell_angstrom": [10.5, 10.5, 30.0], "elements": "O O Si O Si Si Si O O O O Si O O O O O O O Si O Si O Si O Si Si O O Si O Si O O O O O Si O O Si O Si Si O O Si O O O O Si Si O O O Si O Si O O O O O O O O Si O Si Si O Hf O O Hf O Hf O O Hf O Hf O O O O O Hf Hf O O Hf O O O O Hf O O Hf O O O O O O O Hf Hf O O O O Hf O Hf O Hf Hf O O Hf Hf Hf O O Hf O O Hf O Hf O O O O Hf O Hf O O O O O O Sc Sc Ba O O O O Sc O Ba O O Sc O Sc O Sc", "tags": "0111000110110110100101010110110110111100010001011111101100011000100111012211111112222121122112112121121111221221212222211222112122222111221121211111111111111111111", "positions_angstrom": [[1.367, 3.552, 9.396], [0.436, 4.912, 11.385], [6.92, 4.765, 9.929], [4.118, 2.64, 13.568], [2.68, 0.043, 7.601], [1.785, 3.06, 7.9], [7.221, 2.867, 6.285], [3.208, 0.527, 12.095], [7.186, 8.293, 11.546], [1.906, 1.447, 7.833], [6.812, 0.65, 11.415], [3.838, 9.55, 12.471], [5.672, 4.278, 8.988], [0.965, 8.728, 14.974], [5.055, 9.81, 13.475], [3.459, 10.0, 8.947], [9.03, 1.184, 13.685], [0.466, 3.497, 6.975], [2.461, 7.602, 8.927], [10.345, 2.132, 13.277], [6.526, 1.433, 5.884], [1.274, 8.324, 13.477], [8.234, 2.994, 7.637], [7.517, 9.794, 10.938], [9.153, 5.465, 6.907], [7.22, 6.785, 12.181], [3.843, 2.658, 15.182], [6.089, 9.77, 7.118], [9.072, 9.983, 11.246], [6.496, 2.25, 11.483], [8.081, 5.749, 9.226], [10.31, 9.009, 11.089], [1.054, 1.614, 14.166], [5.876, 3.805, 6.498], [7.323, 10.336, 15.461], [10.027, 7.412, 11.039], [6.451, 5.748, 11.177], [1.068, 3.451, 10.995], [10.291, 7.312, 8.22], [7.688, 7.738, 7.696], [4.943, 3.433, 7.809], [8.224, 2.322, 15.793], [8.811, 6.591, 8.028], [9.366, 3.856, 6.755], [3.839, 0.305, 6.453], [3.96, 8.661, 11.083], [5.399, 0.698, 6.85], [2.501, 3.146, 11.654], [9.905, 3.635, 13.791], [7.001, 4.954, 15.29], [2.887, 8.471, 13.335], [10.231, 6.179, 12.068], [6.952, 6.589, 15.246], [5.242, 8.067, 8.908], [7.37, 3.315, 10.56], [0.089, 2.306, 11.647], [3.756, 8.474, 9.479], [8.5, 3.417, 5.366], [6.584, 8.789, 8.285], [5.354, 2.515, 15.878], [0.746, 6.778, 13.227], [1.533, 9.385, 7.305], [3.312, 3.668, 7.598], [7.314, 9.8, 9.334], [9.847, 10.604, 16.058], [0.505, 9.265, 9.697], [5.182, 1.82, 8.04], [8.638, 0.783, 15.26], [8.464, 4.658, 17.41], [3.65, 2.112, 12.126], [1.046, 8.33, 8.484], [0.699, 9.334, 12.381], [8.457, 10.256, 22.929], [4.959, 1.192, 24.457], [3.408, 7.39, 18.7], [1.243, 0.587, 18.748], [1.483, 9.513, 17.388], [4.925, 6.099, 19.224], [8.421, 9.984, 20.864], [4.989, 7.482, 20.668], [10.286, 3.363, 20.308], [10.204, 6.124, 22.648], [1.452, 5.005, 22.933], [3.207, 0.868, 22.645], [3.205, 6.116, 22.639], [8.491, 7.414, 20.617], [10.207, 0.874, 22.637], [9.951, 9.934, 18.853], [1.553, 6.159, 18.864], [6.707, 7.592, 24.03], [1.455, 1.19, 24.458], [3.254, 10.432, 19.068], [5.156, 11.011, 18.844], [1.452, 3.632, 24.408], [1.267, 6.512, 16.922], [10.014, 7.327, 18.599], [4.952, 3.634, 24.412], [8.547, 5.904, 18.901], [3.204, 3.59, 22.451], [10.477, 4.802, 18.937], [6.612, 3.334, 20.277], [8.454, 6.444, 24.464], [1.378, 9.967, 20.762], [1.5, 4.733, 20.864], [1.464, 7.521, 20.354], [3.204, 4.83, 18.824], [10.205, 8.847, 22.451], [6.706, 8.845, 22.447], [6.804, 8.494, 20.398], [10.206, 7.594, 24.036], [4.956, 6.443, 24.453], [5.671, 7.18, 16.093], [10.207, 3.598, 22.45], [8.351, 4.71, 20.572], [3.207, 7.589, 24.026], [3.206, 8.842, 22.442], [10.207, 2.34, 24.031], [6.708, 0.873, 22.64], [6.707, 2.338, 24.035], [3.145, 3.498, 20.368], [8.347, 2.221, 20.701], [8.457, 1.191, 24.457], [1.456, 10.256, 22.929], [3.206, 2.339, 24.036], [10.17, 8.58, 20.348], [4.972, 4.751, 20.833], [8.455, 8.886, 24.403], [3.185, 8.761, 20.271], [4.955, 8.884, 24.401], [8.458, 3.632, 24.405], [4.955, 5.001, 22.932], [6.707, 6.12, 22.641], [8.456, 5.008, 22.935], [10.015, 1.996, 18.808], [4.768, 2.26, 19.977], [8.159, 7.468, 15.935], [1.458, 8.884, 24.402], [4.957, 10.255, 22.929], [3.001, 3.931, 15.616], [8.467, 0.813, 19.291], [1.458, 6.443, 24.459], [6.227, 4.538, 18.666], [6.701, 3.594, 22.454], [6.724, 7.159, 18.701], [3.409, 1.066, 15.37], [1.604, 1.662, 17.183], [7.966, 3.593, 14.108], [0.089, 8.321, 16.798], [3.301, 6.463, 15.366], [6.854, 1.942, 18.56], [6.974, 9.807, 18.764], [8.666, 5.991, 12.543], [6.584, 6.9, 13.662], [1.502, 0.344, 15.692], [4.911, 2.345, 11.121], [0.376, 3.726, 16.383], [5.177, 10.065, 16.991], [5.156, 10.001, 20.653], [5.339, 0.404, 15.14], [6.74, 2.716, 12.988], [6.915, 3.502, 16.98], [1.62, 2.256, 20.126], [6.742, 8.75, 16.932]]}, "run_times": ["melt and quench of 2 cells with the learned potential PET-MAD, 64 runs (163 atoms): 2,089 to 5,390 s each on 4 vCPUs (AMD EPYC, Intel Xeon).", "r²SCAN relaxation, 128 runs (163 atoms): 116 to 1,160 s each on 16 vCPUs (AMD EPYC, Intel Xeon).", "HSE06 single point, 4 runs (163 atoms): 442 to 1,558 s each on 16 vCPUs (AMD EPYC, Intel Xeon)."]}